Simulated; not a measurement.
{"material": "P6₃/mcm Zr₅Si₃(10-10) on Fm-3m Co₂MnSi(110)", "family": "joints between two conductors", "design": {"substrate": "Co2MnSi", "film": "Zr5Si3", "fit": 1}, "method": "One abrupt interface between two stoichiometric slabs in vacuum, at 0 K, with the film strained to the substrate. Indices are on the axes of each space group's standard setting. Each crystal was relaxed beforehand in r²SCAN+rVV10 in VASP. The learned potential PET-MAD ranked its faces and endings, and with D3 chose the arrangement, and but for magnetic metals and some other magnets set the film's thinning and inner displacements and each slab's far face, which DFT holds as they are. r²SCAN+rVV10 in our DFT code (PAW, 480 eV, dipole correction) relaxed up to 6 Å on each side of the interface, and the same atoms of each slab alone, for up to three pairs of endings. The values are those of the pair with the highest work of separation less the cost of its two cuts, which is the potential's less what the bare slabs gain in DFT.", "check_against_measurements": {"summary": "The works were compared with published values for 30 pairs. The 6 pairs of solid elements, whose values rest on estimated surface energies, were 0.27 J/m² off (root mean square), but the 24 of a metal on a carbide, nitride or boride, mostly measured as liquid drops and then raised by 28% (the median by which the solid metals' calculated surface energies exceed their liquids' measured surface tensions), were 1.3 J/m² too high on average, and their differences hardly beat predicting none (1.15 against 1.26 J/m²). The work functions of 41 faces, nearly all of elements, were 0.31 eV off, and 0.11 eV too low on average. Works between other compounds, and the distance, are unchecked. About a fifth of the library was added after this comparison: most of its magnets, ordered alloys and semimetals, every crystal of over 24 atoms, and those with Pr, Nd or a noble gas.", "properties": {"work of separation": {"bar": "missed, with an error in a change of 1.18 J/m², against a bar of 0.45 and 1.44 for predicting no change", "least_change_taken_as_resolved": "1.45 J/m²"}, "contact potential": {"bar": "missed, with an error in a change of 0.41 eV, against a bar of 0.30 and 0.82 for predicting no change", "least_change_taken_as_resolved": "0.45 eV"}}}, "warnings": ["Nothing tests how far the two crystals would react in time, or whether this interface could be grown. Other faces, endings or oxygen contents can give very different values."], "substrate": {"formula": "Co2MnSi", "space_group": "Fm-3m", "lattice_lengths_A": [5.573, 5.573, 5.573], "face": "(110)", "cells_in_the_ending": 1, "outer_planes_before_relaxing": "Co₂MnSi, Co₂MnSi at 2.0 Å", "on_the_relaxed_bare_face": "each element's outermost atom lies at a depth of 0.0 Å for Mn, 0.1 Å for Co and 0.2 Å for Si", "bare_work_function_eV": 4.79}, "film": {"formula": "Zr5Si3", "space_group": "P6_3/mcm", "lattice_lengths_A": [7.985, 7.985, 5.552], "face": "(10-10)", "cells_in_the_ending": 1, "outer_planes_before_relaxing": "Si₂, Zr₂ at 0.4 Å, Zr₂ at 0.9 Å, Zr₂Si₂ at 2.7 Å", "on_the_relaxed_bare_face": "each element's outermost atom lies at a depth of 0.0 Å for Si and 0.4 Å for Zr", "note": "The lattice lengths are the unstrained crystal's, and the bare levels the strained film's.", "bare_work_function_eV": 4.43}, "fit": "1 cell of Zr₅Si₃(10-10) on 2 of Co₂MnSi(110), with [0001] along [001], in 43.9 Å² and 80 atoms; the film is strained by +0.4% and −1.3% in the plane and +0.4% along its normal", "values": {"work_of_separation_J_per_m2": 3.83, "shortest_distance_across_A": 2.35, "contact_potential_eV": -0.35}, "standard_errors": {}, "definitions": {"work_of_separation_J_per_m2": "The energy to part the interface into two relaxed slabs, with the film still strained.", "shortest_distance_across_A": "The shortest distance between an atom of the substrate and one of the film.", "contact_potential_eV": "The film's work function less the substrate's, on the bare faces that join."}, "search": ["the learned potential PET-MAD, with D3's dispersion, relaxed 30 placings of 3 pairs of endings, and has a work of separation of 4.17 J/m² for this one", "Co₂MnSi ends, before relaxing and in one cell of its face, in Co₂MnSi, Co₂MnSi at 2.0 Å", "Zr₅Si₃ ends, before relaxing and in one cell of its face, in Si₂, Zr₂ at 0.4 Å, Zr₂ at 0.9 Å, Zr₂Si₂ at 2.7 Å", "the potential has no spin, and was given Ni in place of Co", "in the search, ferromagnetic Co₂MnSi kept its bulk's structure throughout"], "other_endings": ["in the same DFT with Zr₅Si₃ ending in Zr₂, Zr₂ at 0.5 Å, Si₂ at 0.9 Å, Si₂ at 2.5 Å, which ranks 0.12 J/m² behind: contact potential −1.16 eV and work of separation 3.75 J/m², with a bare work function of 3.63 eV for Zr₅Si₃ and Zr–Co nearest across (its joined cell's furthest atom, of Zr, moved 0.21 Å)", "in the same DFT with Zr₅Si₃ ending in Zr₂Si₂, Zr₂ at 1.8 Å, Zr₂ at 2.3 Å, Si₂ at 2.7 Å, which ranks 0.58 J/m² behind: contact potential −1.05 eV and work of separation 3.30 J/m², with a bare work function of 3.73 eV for Zr₅Si₃ and Si–Co nearest across (its joined cell's furthest atom, of Si, moved 0.39 Å)"], "bonding": "shortest distance across 2.35 Å (Si–Co, the film's atom first); contacts within 1.17 times their covalent radii and 0.7 Å of both atoms' shortest: Si–Co 9.1 per nm² at 2.35–2.36 Å, Si–Mn 2.3 per nm² at 2.47 Å, Si–Si 2.3 per nm² at 2.57 Å, Zr–Mn 6.8 per nm² at 2.76–2.83 Å, Zr–Si 6.8 per nm² at 2.88–2.92 Å, Zr–Co 9.1 per nm² at 2.98–3.01 Å", "structure": {"cell_A": [[0.0, 5.573, 0.0], [-7.881, 0.0, 0.0], [0.0, 0.0, 38.4]], "symbols": "Co Co Mn Si Co Co Mn Si Co Co Mn Si Co Co Mn Si Co Co Mn Si Co Co Mn Si Co Co Mn Si Co Co Mn Si Co Co Mn Si Co Co Mn Si Co Co Mn Si Co Co Mn Si Si Si Zr Zr Zr Zr Zr Zr Si Si Zr Zr Zr Zr Si Si Si Si Zr Zr Zr Zr Zr Zr Si Si Zr Zr Zr Zr Si Si", "substrate_atoms": 48, "positions_from_the_learned_potential_A": [[-3.94, 4.18, 7.25], [-3.94, 1.39, 7.25], [-1.97, 2.79, 7.25], [-1.97, 0.0, 7.25], [-1.97, 1.39, 9.22], [-1.97, 4.18, 9.22], [-3.94, 0.0, 9.22], [-3.94, 2.79, 9.22], [-3.94, 4.18, 11.19], [-3.94, 1.39, 11.19], [-1.97, 2.79, 11.19], [-1.97, 0.0, 11.19], [-1.97, 1.39, 13.16], [-1.97, 4.18, 13.16], [-3.94, 0.0, 13.16], [-3.94, 2.79, 13.16], [-3.94, 4.18, 15.13], [-3.94, 1.39, 15.13], [-1.97, 2.79, 15.13], [-1.97, 0.0, 15.13], [-1.97, 1.39, 17.1], [-1.97, 4.18, 17.1], [-3.94, 0.0, 17.1], [-3.94, 2.79, 17.1], [0.0, 4.18, 7.25], [0.0, 1.39, 7.25], [-5.91, 2.79, 7.25], [-5.91, 0.0, 7.25], [-5.91, 1.39, 9.22], [-5.91, 4.18, 9.22], [0.0, 0.0, 9.22], [0.0, 2.79, 9.22], [0.0, 4.18, 11.19], [0.0, 1.39, 11.19], [-5.91, 2.79, 11.19], [-5.91, 0.0, 11.19], [-5.91, 1.39, 13.16], [-5.91, 4.18, 13.16], [0.0, 0.0, 13.16], [0.0, 2.79, 13.16], [0.0, 4.18, 15.13], [0.0, 1.39, 15.13], [-5.91, 2.79, 15.13], [-5.91, 0.0, 15.13], [-5.91, 1.39, 17.1], [-5.91, 4.18, 17.1], [0.0, 0.0, 17.1], [0.0, 2.79, 17.1], [-2.44, 2.78, 31.15], [-5.55, 5.57, 31.15], [-0.05, 4.18, 30.79], [-0.06, 1.39, 30.79], [-2.99, 5.57, 30.32], [-5.0, 2.79, 30.32], [-2.04, 2.78, 28.46], [-5.95, 5.57, 28.46], [-7.04, 2.78, 28.52], [-0.95, 5.57, 28.52], [-5.0, 2.78, 26.74], [-3.0, 5.57, 26.74], [-0.05, 4.18, 26.2], [-0.06, 1.39, 26.2], [-5.53, 5.57, 25.8], [-2.46, 2.78, 25.8], [-6.4, 2.78, 24.27], [-1.59, 5.57, 24.27], [-3.99, 4.18, 23.87], [-4.0, 1.39, 23.87], [-6.94, 5.57, 23.36], [-1.05, 2.78, 23.35], [-6.03, 2.78, 21.59], [-1.95, 5.57, 21.57], [-3.09, 2.78, 21.58], [-4.9, 5.57, 21.59], [-1.13, 2.78, 19.65], [-6.84, 5.57, 19.57], [-3.99, 4.19, 19.36], [-3.99, 1.37, 19.36], [-1.6, 5.57, 18.91], [-6.38, 2.79, 18.98]], "relaxed_positions_A": [[-3.94, 4.18, 7.25], [-3.94, 1.39, 7.25], [-1.97, 2.79, 7.25], [-1.97, 0.0, 7.25], [-1.97, 1.39, 9.22], [-1.97, 4.18, 9.22], [-3.94, 0.0, 9.22], [-3.94, 2.79, 9.22], [-3.94, 4.18, 11.19], [-3.94, 1.39, 11.19], [-1.97, 2.79, 11.19], [-1.97, 0.0, 11.19], [-1.97, 1.39, 13.16], [-1.97, 4.18, 13.16], [-3.94, -0.0, 13.14], [-3.95, 2.79, 13.15], [-3.94, 4.2, 15.11], [-3.94, 1.37, 15.11], [-1.97, 2.79, 15.12], [-1.97, 0.0, 15.15], [-1.98, 1.45, 17.15], [-1.98, 4.12, 17.15], [-3.93, -0.0, 17.11], [-3.94, 2.79, 16.95], [0.0, 4.18, 7.25], [0.0, 1.39, 7.25], [-5.91, 2.79, 7.25], [-5.91, 0.0, 7.25], [-5.91, 1.39, 9.22], [-5.91, 4.18, 9.22], [0.0, 0.0, 9.22], [0.0, 2.79, 9.22], [0.0, 4.18, 11.19], [0.0, 1.39, 11.19], [-5.91, 2.79, 11.19], [-5.91, 0.0, 11.19], [-5.91, 1.39, 13.17], [-5.91, 4.18, 13.17], [-0.0, -0.0, 13.15], [-0.0, 2.79, 13.16], [-0.0, 4.2, 15.14], [-0.0, 1.37, 15.14], [-5.92, 2.79, 15.14], [-5.92, -0.0, 15.17], [-5.91, 1.42, 17.18], [-5.91, 4.15, 17.18], [-0.0, 0.0, 17.15], [-0.02, 2.79, 16.98], [-2.39, 2.79, 31.28], [-5.5, 5.57, 31.28], [-0.0, 4.18, 30.91], [-0.01, 1.39, 30.91], [-2.94, 5.57, 30.45], [-4.95, 2.79, 30.44], [-1.99, 2.78, 28.59], [-5.9, 5.57, 28.59], [-6.99, 2.78, 28.65], [-0.9, 5.57, 28.65], [-4.95, 2.78, 26.86], [-2.95, 5.57, 26.86], [-0.0, 4.18, 26.32], [-0.01, 1.39, 26.32], [-5.48, 5.57, 25.93], [-2.41, 2.79, 25.92], [-6.35, 2.79, 24.39], [-1.54, 5.57, 24.39], [-3.94, 4.18, 24.0], [-3.95, 1.39, 24.0], [-6.89, 5.57, 23.48], [-1.0, 2.79, 23.47], [-5.98, 2.78, 21.7], [-1.93, 5.57, 21.68], [-3.03, 2.78, 21.71], [-4.86, 5.57, 21.72], [-1.13, 2.78, 19.67], [-6.77, 5.57, 19.75], [-3.97, 4.16, 19.49], [-3.98, 1.41, 19.49], [-1.65, 5.57, 18.99], [-6.36, 2.79, 19.04]], "largest_force_eV_per_A": 0.067}, "run_times": ["structure search with the learned potential PET-MAD and D3 (80 atoms): 167 s on 16 vCPUs (AMD EPYC).", "r²SCAN+rVV10 relaxation of a slab in our DFT code, 9 runs (32 to 80 atoms): 25 to 2,349 s each on 16 vCPUs (AMD EPYC, Intel Xeon).", "r²SCAN+rVV10 single point of a slab in our DFT code, 7 runs (32 to 80 atoms): 18 to 486 s each on 16 vCPUs (AMD EPYC, Intel Xeon)."]}